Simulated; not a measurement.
{"series": "Guests making the same hops into vacancies of amorphous Ni₆₀Nb₄₀, in which only the guest changes", "guest": "Sn", "host": "amorphous Ni₆₀Nb₄₀", "what": "One Sn atom on a site of Nb or Ni, hopping into a vacancy of that site's element beside it. A real glass needn't diffuse by vacancies, which can close up, above all when it's warm.", "method": "Plane-wave PAW DFT in our DFT code, in neutral cells at the host's own lattice, with a Gaussian smearing of 0.1 eV and no vibrational terms. r²SCAN relaxed the atoms to about 0.025 eV/Å, and ran climbing-image elastic bands to 0.06, at the one k-point (¼, ¼, ¼) and without the program's default test that a top has only one unstable direction. Its energies are single points with a search for lower electronic states, on a shifted 2×2×2 mesh, with a smooth cutoff centred on 510 eV, and are extrapolated to no smearing. PBEsol and RPBE have the same structures, scaled to the host's volume in that functional, with no relaxation or search of their own, so a very low barrier can come out negative. They start from r²SCAN's state, or for a foreign guest from V to Ni afresh, with a moment on it.", "search": "The learned potential PET-MAD-S 1.6 tried 96 random vacancies, each with up to three of its nearest like atoms. 64 stayed open at both ends of a hop with a barrier, and each took its easiest such hop. r²SCAN ran 12 of them for the host's own atom, and these are among those that it confirmed. So they aren't a fair sample of all its sites, and probably favour that atom over a guest. A guest starts from that atom's band. The potential also relaxed three bowed paths for it, and r²SCAN ran the lowest that went another way, if that was about as low. Other neighbours' hops, and the vacancy's way back round the guest, weren't tried.", "definitions": "The substitution energy is that of exchanging a host atom for the guest, with both elements as reservoirs. It and the binding count from any lower state to which the host relaxed once its atom was put back (host_settled_by_eV). A vacancy's formation energy is against its own element too. The binding is positive where the guest makes the vacancy cheaper to form. The barrier is the path's top over its start. The activation over the host's own atom is the guest's barrier, less that atom's on the same hop and less the binding. An element's reference is its crystal, relaxed in each functional: white (β) Sn; body-centred cubic Nb; face-centred cubic Ni (μB an atom: 0.7 in r²SCAN, 0.6 in PBEsol, 0.7 in RPBE). A rate is (kT/h) exp(−barrier/kT), with that prefactor assumed, for a guest that is already at the start. It ignores the hop back, and so is no rate of diffusion. Neighbours lie within 0.45 Å of the sum of the two covalent radii. Charges and volumes are Bader's, and are null where the program warned of unstable basins at or beside the guest, and for Be, whose charges proved erratic. Moments are Hirshfeld's, and in a host that is otherwise no magnet a small one on the cell alone may be an artefact. atoms_near lists those within 3.6 Å of the guest, by their x, y and z from it in Å. band is at the one k-point, and gives each image's distance of the guest from its start in Å, and its energy in eV. Of the other bands, an unfinished one was usually stopped as too high, so its top is no saddle, and one to no well ends under 0.05 eV below its top. band's_warnings are the program's own codes. estimated_change_at_a_relaxed_volume_eV comes from the pressures and the bulk modulus, and isn't included in any value.", "lab_check": "This missed its check. In 14 cases in glasses of metals alone, changes between guests in the main method's mean activation over the host's own atom were set against those in measured activation energies of diffusion (Hahn et al., 1987; Dörner and Mehrer, 1991; Sharma et al., 1994; Faupel et al., 2003). They were off by a mean of 0.28 eV, or 99% of their measured size, and 3 of the 6 over 0.3 eV had the right sign. No barrier, binding, substitution energy or vacancy's energy was checked by itself.", "known_errors": "Sites differ, and one guest's barriers in one host scatter by a median 60% of their mean. A missed path leaves a barrier too high. Twice as many bowed paths from another seed moved 48 barriers by a mean of 0.000 eV (0.0% of their mean size). Going from the one k-point to the mesh moved 1309 barriers of voids and vacancies by a mean of 0.05 eV (5% of their mean size), and a 3×3×3 mesh then moved 16 voids' barriers by a mean of 0.02 eV (1% of their mean size). VASP's r²SCAN, on the same structures, differed from 23 barriers by a mean of 0.005 eV (0.5% of their mean size). The test of a top's order left 13 voids' barriers unchanged, 12 of them in metallic glasses. Three more, in trial cells of nitrides, gave no comparison, as the repeat found a lower start. No larger cell was tried.", "the_host": {"cells": "3 periodic cells with no surface, chosen from four or five for a low energy and no strong Bragg peak, though so small a cell can be partly ordered or demixed. Learned potentials quenched them from the melt (NEP89, under 1 GPa, at about 1, 2 and 6 K/ps). The learned PET-MAD-S 1.6 annealed each briefly and kept whichever of 580 or more local disturbances, swaps of unlike atoms among them, lowered it, and r²SCAN relaxed it to about zero stress. Such a glass can still settle further, and a deposited film can be more porous, less pure or crystalline.", "atoms_in_a_cell": {"Nb": 40, "Ni": 60}, "in_r²SCAN_without_spin": {"density_g_cm3": 8.9, "one_cell's_rough_bulk_modulus_GPa": 210, "states_at_the_Fermi_level_per_eV_and_atom": 0.9, "mean_Bader_charges_e": {"Nb": 0.94, "Ni": -0.62}}}, "over_the_hops": {"on_Nb_sites": {"substitution_energy_eV": {"count": 2, "mean": {"r²SCAN": -0.14, "PBEsol": -0.13, "RPBE": -0.04}, "r²SCAN's_range": [-0.31, 0.04], "r²SCAN's_standard_error": 0.17, "methods'_agreement_beyond_0.05_eV": {"on_each_member's_sign": {"agree": 1, "disagree": 0, "too_close_to_tell": 1}, "on_each_pair's_order": {"agree": 1, "disagree": 0}}}, "binding_to_the_vacancy_eV": {"count": 1, "mean": {"r²SCAN": -0.05, "PBEsol": -0.03, "RPBE": 0.0}, "methods'_agreement_beyond_0.05_eV": {"on_each_member's_sign": {"agree": 0, "disagree": 0, "too_close_to_tell": 1}}}, "barrier_eV": {"count": 2, "mean": {"r²SCAN": 0.46, "PBEsol": 0.42, "RPBE": 0.41}, "r²SCAN's_range": [0.4, 0.52], "r²SCAN's_standard_error": 0.06, "methods'_agreement_beyond_0.05_eV": {"on_each_member's_sign": {"agree": 2, "disagree": 0}, "on_each_pair's_order": {"agree": 0, "disagree": 0, "too_close_to_tell": 1}}}, "activation_over_the_host's_own_atom_eV": {"count": 1, "mean": {"r²SCAN": -0.33, "PBEsol": -0.39, "RPBE": -0.39}, "methods'_agreement_beyond_0.05_eV": {"on_each_member's_sign": {"agree": 1, "disagree": 0}}}}, "on_Ni_sites": {"substitution_energy_eV": {"count": 2, "mean": {"r²SCAN": 0.72, "PBEsol": 0.78, "RPBE": 0.81}, "r²SCAN's_range": [0.65, 0.78], "r²SCAN's_standard_error": 0.06, "methods'_agreement_beyond_0.05_eV": {"on_each_member's_sign": {"agree": 2, "disagree": 0}, "on_each_pair's_order": {"agree": 1, "disagree": 0}}}, "binding_to_the_vacancy_eV": {"count": 1, "mean": {"r²SCAN": 0.29, "PBEsol": 0.29, "RPBE": 0.28}, "methods'_agreement_beyond_0.05_eV": {"on_each_member's_sign": {"agree": 1, "disagree": 0}}}, "barrier_eV": {"count": 1, "mean": {"r²SCAN": 0.19, "PBEsol": 0.17, "RPBE": 0.07}, "methods'_agreement_beyond_0.05_eV": {"on_each_member's_sign": {"agree": 1, "disagree": 0}}}, "activation_over_the_host's_own_atom_eV": {"count": 1, "mean": {"r²SCAN": -0.39, "PBEsol": -0.37, "RPBE": -0.38}, "methods'_agreement_beyond_0.05_eV": {"on_each_member's_sign": {"agree": 1, "disagree": 0}}}}}, "hops": [{"hop": 1, "cell": 1, "between_sites_of": "Nb", "no_binding": "Beside the vacancy the guest led to an arrangement that is lower for the host's own atom too, and that gain would count as binding.", "barrier_eV": {"r²SCAN": 0.52, "PBEsol": 0.43, "RPBE": 0.42}, "end_over_start_eV": {"r²SCAN": -0.11, "PBEsol": -0.17, "RPBE": -0.06}, "substitution_energy_eV": {"r²SCAN": -0.31, "PBEsol": -0.31, "RPBE": -0.18}, "barrier_of_the_host's_own_atom_eV": {"r²SCAN": 0.83, "PBEsol": 0.89, "RPBE": 0.91}, "vacancy's_formation_energy_with_no_guest_eV": {"r²SCAN": 2.83, "PBEsol": 2.92, "RPBE": 2.54}, "log10_of_the_hop's_rate_per_s": {"100 °C": {"r²SCAN": 5.9, "PBEsol": 7.1, "RPBE": 7.2, "spread": 1.3}, "400 °C": {"r²SCAN": 9.3, "PBEsol": 9.9, "RPBE": 10.0, "spread": 0.7}}, "in_r²SCAN": {"with_no_vacancy": {"distance_from_the_site_Å": 0.1, "neighbours": {"Nb": {"count": 8, "shortest_Å": 2.91, "mean_Å": 3.02}, "Ni": {"count": 6, "shortest_Å": 2.75, "mean_Å": 2.88}}, "charge_e": -0.27, "volume_Å³": 20.0, "moment_μB": 0.0}, "at_the_start": {"neighbours": {"Nb": {"count": 7, "shortest_Å": 2.85, "mean_Å": 3.06}, "Ni": {"count": 6, "shortest_Å": 2.7, "mean_Å": 2.84}}, "charge_e": -0.15, "volume_Å³": 20.8, "moment_μB": 0.0, "atoms_near": "Ni 1.93 -0.71 1.74; Ni 2.10 1.71 -0.56; Ni 1.26 -2.48 0.05; Ni 0.32 -1.79 -2.15; Nb 0.08 0.99 -2.67; Nb -0.46 -2.11 1.98; Ni -2.21 1.63 -1.15; Ni -1.85 -0.61 -2.26; Nb 1.30 1.96 1.86; Nb -2.99 -0.43 0.29; Nb -1.40 -2.75 -0.63; Nb -1.92 1.97 1.63; Ni 0.12 0.26 3.19; Nb -0.38 3.21 -0.17"}, "at_the_top": {"neighbours": {"Nb": {"count": 3, "shortest_Å": 2.82, "mean_Å": 3.07}, "Ni": {"count": 4, "shortest_Å": 2.51, "mean_Å": 2.57}}, "charge_e": 0.11, "volume_Å³": 21.8, "moment_μB": 0.0, "atoms_near": "Ni 0.85 -0.75 2.23; Ni 0.14 -2.51 0.39; Ni 1.15 2.28 -0.43; Ni -0.82 -1.75 -1.82; Nb -1.09 1.03 -2.39; Nb 0.23 1.99 2.19; Ni 2.55 -1.90 0.93; Ni 1.42 -2.50 -1.69; Ni 1.54 1.34 -2.73; Nb -1.51 -2.01 2.31; Nb 3.18 0.63 1.43; Nb -1.53 3.24 0.20"}, "moving_most_across_the_top": "the guest", "at_the_end": {"neighbours": {"Nb": {"count": 4, "shortest_Å": 2.92, "mean_Å": 3.13}, "Ni": {"count": 8, "shortest_Å": 2.56, "mean_Å": 2.7}}, "charge_e": 0.14, "volume_Å³": 19.7, "moment_μB": 0.0}, "jump_Å": 2.41, "neighbours_left_behind": 7, "other_atoms_that_moved_over_1_Å": [], "band": [[0.0, 0.0], [0.1, 0.06], [0.2, 0.16], [0.6, 0.34], [1.2, 0.5], [1.6, 0.36], [2.2, 0.12], [2.3, 0.07], [2.3, -0.03], [2.4, -0.09]], "moved_with_spin": false, "rise_in_the_cell's_pressure_from_start_to_top_GPa": 0.27, "estimated_change_at_a_relaxed_volume_eV": {"barrier": 0.01}}}, {"hop": 2, "cell": 1, "between_sites_of": "Nb", "barrier_eV": {"r²SCAN": 0.4, "PBEsol": 0.42, "RPBE": 0.4}, "end_over_start_eV": {"r²SCAN": -0.09, "PBEsol": -0.03, "RPBE": -0.01}, "substitution_energy_eV": {"r²SCAN": 0.04, "PBEsol": 0.05, "RPBE": 0.11}, "binding_to_the_vacancy_eV": {"r²SCAN": -0.05, "PBEsol": -0.03, "RPBE": 0.0}, "activation_over_the_host's_own_atom_eV": {"r²SCAN": -0.33, "PBEsol": -0.39, "RPBE": -0.39}, "barrier_of_the_host's_own_atom_eV": {"r²SCAN": 0.77, "PBEsol": 0.83, "RPBE": 0.78}, "vacancy's_formation_energy_with_no_guest_eV": {"r²SCAN": 2.2, "PBEsol": 2.27, "RPBE": 2.02}, "log10_of_the_hop's_rate_per_s": {"100 °C": {"r²SCAN": 7.5, "PBEsol": 7.3, "RPBE": 7.6, "spread": 0.3}, "400 °C": {"r²SCAN": 10.2, "PBEsol": 10.0, "RPBE": 10.2, "spread": 0.2}}, "in_r²SCAN": {"with_no_vacancy": {"distance_from_the_site_Å": 0.1, "neighbours": {"Nb": {"count": 5, "shortest_Å": 2.84, "mean_Å": 3.03}, "Ni": {"count": 8, "shortest_Å": 2.5, "mean_Å": 2.7}}, "charge_e": 0.16, "volume_Å³": 17.5, "moment_μB": 0.0}, "at_the_start": {"neighbours": {"Nb": {"count": 4, "shortest_Å": 2.82, "mean_Å": 3.07}, "Ni": {"count": 10, "shortest_Å": 2.49, "mean_Å": 2.78}}, "charge_e": 0.23, "volume_Å³": 17.9, "moment_μB": 0.0, "atoms_near": "Ni 0.24 -1.99 -1.48; Ni 1.66 0.25 -1.91; Ni 1.48 -0.28 2.21; Ni -0.88 -0.49 2.50; Ni 2.16 -1.75 -0.16; Nb -2.76 0.13 0.54; Ni 0.97 2.65 -0.02; Ni -1.47 2.47 -0.21; Ni -1.61 -2.22 0.97; Ni -2.12 -1.40 -1.50; Nb -0.48 2.11 2.08; Ni -0.46 -0.09 -2.98; Nb 2.94 0.64 0.35; Ni -2.31 1.13 -2.07; Nb 0.22 2.43 -2.44"}, "at_the_top": {"neighbours": {"Nb": {"count": 3, "shortest_Å": 3.04, "mean_Å": 3.1}, "Ni": {"count": 6, "shortest_Å": 2.41, "mean_Å": 2.59}}, "charge_e": 0.3, "volume_Å³": 19.5, "moment_μB": 0.0, "atoms_near": "Ni -1.20 0.35 2.06; Ni 1.96 -0.93 -1.10; Ni -0.14 -0.94 -2.28; Ni 1.26 1.10 2.01; Ni -2.15 -1.42 0.57; Ni 1.14 1.21 -2.46; Nb 2.55 1.62 -0.35; Nb -2.88 1.02 -0.20; Nb -0.68 2.85 1.27; Ni 3.12 -0.57 0.99; Ni -2.48 -0.42 -2.23; Ni 0.59 -3.24 -0.91"}, "moving_most_across_the_top": "the guest", "at_the_end": {"neighbours": {"Nb": {"count": 4, "shortest_Å": 3.07, "mean_Å": 3.19}, "Ni": {"count": 8, "shortest_Å": 2.43, "mean_Å": 2.64}}, "charge_e": 0.3, "volume_Å³": 18.3, "moment_μB": 0.0}, "jump_Å": 2.41, "neighbours_left_behind": 9, "other_atoms_that_moved_over_1_Å": [], "band": [[0.0, 0.0], [0.2, 0.07], [0.7, 0.24], [1.2, 0.33], [1.7, 0.24], [2.1, 0.03], [2.4, -0.09]], "moved_with_spin": false, "rise_in_the_cell's_pressure_from_start_to_top_GPa": 0.56, "estimated_change_at_a_relaxed_volume_eV": {"barrier": 0.02}}}, {"hop": 3, "cell": 2, "between_sites_of": "Ni", "no_barrier": "The guest hardly rests at its start, as its path rises by under 0.05 eV, on the band or in the single points.", "no_binding": "The pair falls from its start with hardly any barrier, so that is no resting place.", "substitution_energy_eV": {"r²SCAN": 0.65, "PBEsol": 0.76, "RPBE": 0.73}, "barrier_of_the_host's_own_atom_eV": {"r²SCAN": 0.36, "PBEsol": 0.36, "RPBE": 0.3}, "vacancy's_formation_energy_with_no_guest_eV": {"r²SCAN": 2.02, "PBEsol": 2.16, "RPBE": 1.91}, "in_r²SCAN": {"with_no_vacancy": {"distance_from_the_site_Å": 0.1, "neighbours": {"Nb": {"count": 6, "shortest_Å": 2.74, "mean_Å": 2.92}, "Ni": {"count": 5, "shortest_Å": 2.5, "mean_Å": 2.58}}, "charge_e": -0.28, "volume_Å³": 18.5, "moment_μB": 0.0}, "at_the_start": {"neighbours": {"Nb": {"count": 6, "shortest_Å": 2.75, "mean_Å": 2.97}, "Ni": {"count": 4, "shortest_Å": 2.41, "mean_Å": 2.58}}, "charge_e": -0.28, "volume_Å³": 20.5, "moment_μB": 0.0, "atoms_near": "Ni 1.84 0.77 1.36; Ni -1.34 1.42 -1.71; Ni 2.38 0.52 -0.97; Ni 0.81 2.31 -1.12; Nb 0.55 -0.81 -2.57; Nb -1.46 -2.43 0.01; Nb -2.53 0.94 0.91; Nb -0.53 -1.22 2.57; Nb 0.24 2.81 1.19; Ni -0.40 1.29 2.89; Nb -2.33 -0.64 -2.43"}}}, {"hop": 4, "cell": 3, "between_sites_of": "Ni", "barrier_eV": {"r²SCAN": 0.19, "PBEsol": 0.17, "RPBE": 0.07}, "end_over_start_eV": {"r²SCAN": -0.68, "PBEsol": -0.68, "RPBE": -0.65}, "substitution_energy_eV": {"r²SCAN": 0.78, "PBEsol": 0.81, "RPBE": 0.88}, "binding_to_the_vacancy_eV": {"r²SCAN": 0.29, "PBEsol": 0.29, "RPBE": 0.28}, "activation_over_the_host's_own_atom_eV": {"r²SCAN": -0.39, "PBEsol": -0.37, "RPBE": -0.38}, "barrier_of_the_host's_own_atom_eV": {"r²SCAN": 0.3, "PBEsol": 0.25, "RPBE": 0.17}, "vacancy's_formation_energy_with_no_guest_eV": {"r²SCAN": 1.45, "PBEsol": 1.59, "RPBE": 1.39}, "log10_of_the_hop's_rate_per_s": {"100 °C": {"r²SCAN": 10.3, "PBEsol": 10.6, "RPBE": 11.9, "spread": 1.6}, "400 °C": {"r²SCAN": 11.7, "PBEsol": 11.9, "RPBE": 12.6, "spread": 0.9}}, "in_r²SCAN": {"with_no_vacancy": {"distance_from_the_site_Å": 0.3, "neighbours": {"Nb": {"count": 7, "shortest_Å": 2.77, "mean_Å": 2.93}, "Ni": {"count": 5, "shortest_Å": 2.49, "mean_Å": 2.69}}, "charge_e": -0.29, "volume_Å³": 19.0, "moment_μB": 0.0}, "at_the_start": {"neighbours": {"Nb": {"count": 7, "shortest_Å": 2.77, "mean_Å": 2.91}, "Ni": {"count": 3, "shortest_Å": 2.47, "mean_Å": 2.56}}, "charge_e": -0.39, "volume_Å³": 20.2, "moment_μB": 0.0, "atoms_near": "Ni -0.72 -0.58 2.29; Ni 2.28 -0.62 -0.95; Ni -2.32 0.52 -1.19; Nb -0.30 2.17 -1.68; Nb 0.21 -2.20 -1.73; Nb -2.51 -1.29 0.59; Nb 2.24 1.85 -0.03; Nb 1.92 -0.55 2.11; Nb 0.06 1.96 2.22; Nb -0.13 -2.89 1.18; Ni -0.92 -0.29 -2.98"}, "at_the_top": {"neighbours": {"Nb": {"count": 6, "shortest_Å": 2.68, "mean_Å": 2.88}, "Ni": {"count": 2, "shortest_Å": 2.4, "mean_Å": 2.44}}, "charge_e": -0.32, "volume_Å³": 20.4, "moment_μB": 0.0, "atoms_near": "Ni -0.19 -1.27 2.03; Ni -1.81 -0.29 -1.67; Nb 0.32 1.46 -2.22; Nb 0.77 1.41 2.18; Nb -2.04 -2.03 0.25; Nb 0.50 -2.43 -1.53; Nb 2.75 1.19 -0.34; Nb 2.32 -1.19 1.64; Ni -1.90 2.22 -1.01; Ni 2.67 -1.10 -1.26; Ni 1.10 3.17 0.14; Nb -2.24 0.26 2.65; Ni -3.52 0.03 0.26"}, "moving_most_across_the_top": "the guest", "at_the_end": {"neighbours": {"Nb": {"count": 4, "shortest_Å": 2.71, "mean_Å": 2.87}, "Ni": {"count": 6, "shortest_Å": 2.44, "mean_Å": 2.58}}, "charge_e": -0.05, "volume_Å³": 18.5, "moment_μB": 0.0, "cell's_moment_μB": 2.3}, "jump_Å": 2.47, "neighbours_left_behind": 5, "other_atoms_that_moved_over_1_Å": [], "band": [[0.0, 0.0], [0.3, 0.07], [0.9, 0.2], [1.5, -0.02], [1.9, -0.31], [2.3, -0.56], [2.5, -0.64]], "moved_with_spin": false, "rise_in_the_cell's_pressure_from_start_to_top_GPa": 0.06, "estimated_change_at_a_relaxed_volume_eV": {"barrier": 0.0}}}], "run_times": ["r²SCAN relaxations and elastic bands in our DFT code, for a hop into a vacancy, 4 runs (99 atoms): 28 to 43 s each on one H200.", "searches for lower electronic states, and single points in r²SCAN, PBEsol and RPBE, in our DFT code, 7 runs (99 to 100 atoms): 40 to 126 s each on one H200.", "a search for paths on the learned potential PET-MAD-S 1.6, 4 runs (99 atoms): 828 to 968 s each on 4 vCPUs (AMD EPYC).", "r²SCAN relaxations and elastic bands in our DFT code, for a hop into a vacancy, 4 runs (99 atoms): 25 to 42 s each on one H100.", "searches for lower electronic states, and single points in r²SCAN, PBEsol and RPBE, in our DFT code, 8 runs (99 to 100 atoms): 40 to 158 s each on one H100.", "r²SCAN relaxations in our DFT code, of a guest on the host's site, 4 runs (100 atoms): 170 to 508 s each on 8 vCPUs (AMD EPYC, Intel Xeon).", "r²SCAN relaxation of an element's crystal in our DFT code, 3 runs (1 to 2 atoms): 7 to 33 s each on 8 vCPUs (AMD EPYC).", "PBEsol relaxation of an element's crystal in our DFT code, 3 runs (1 to 2 atoms): 7 to 26 s each on 8 vCPUs (AMD EPYC).", "RPBE relaxation of an element's crystal in our DFT code, 3 runs (1 to 2 atoms): 6 to 28 s each on 8 vCPUs (AMD EPYC)."]}